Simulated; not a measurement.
{"material": "amorphous Be₂Y₂O₅ on monolayer MoS₂", "family": "amorphous insulators on monolayer channels", "design": {"channel": "MoS2", "host": "Be", "guest": "Y", "share": 0.5, "nitrogen": 0}, "what": "one cell of amorphous Be₂Y₂O₅", "formula": "Be26Y26O65", "method": "Quenched from the melt with the learned potential PET-MAD, which also gave the vibrations, and relaxed with its cell in r²SCAN (our DFT code). The gap with vibrations is from one snapshot, so its difference from the gap at rest is noisy. A gap is at Γ. It passes over one filled level for every 20 anions, and up to as many empty ones that are spread over fewer than ten atoms. The optical permittivity is from r²SCAN in VASP.", "check_against_measurements": {"summary": "This method failed its check, against 20 barriers for holes by photoemission on MoS₂ and WS₂ of one or more layers. A change of insulator was 1.31 eV off (root mean square), where 0.5 was allowed and predicting no change gives 1.28. The values were 1.0 eV off, and the worst, one each of TiO₂ and ZnO, 2.5 eV. Three changes of channel on silica were 0.95 eV off, against 0.57. Six conduction edges by internal photoemission were from 0.4 eV too low to 1.4 eV too high. These figures are from before hydrogen was tethered to the anions in the melt. The channel's gap, which the barrier for electrons subtracts, is unchecked, as are the density, the permittivity and the bonds.", "properties": {}}, "caveats": ["By our own rule, a cell is partly crystallised if its cations' strongest Bragg peak is over half a perfect crystal's. Glassy ones have 0.15 to 0.4 of it, and some lie between.", "The hybrid's gaps of these glasses can miss those of real films by about 2 eV either way. Silica's is 9.9 eV against a measured 8.9 (Afanas'ev and Stesmans, 2000)."], "quench_ps": 15.0, "partly_crystallised": false, "density_g_cm3": 4.346, "optical_permittivity_zz": 3.482, "gap_ev": {"r2scan": 4.831, "hse06": 5.873, "dielectric_dependent_pbe0": 6.961, "dielectric_dependent_pbe0_with_vibrations": 6.685}, "cations": {"Be": {"anions_around": 3.577, "median_bond_angstrom": 1.605}, "Y": {"anions_around": 6.885, "median_bond_angstrom": 2.321}}, "largest_force_left_ev_angstrom": 0.036, "structure_from_learned_potential": {"lattice_angstrom": [[11.131, 0.0, 0.0], [0.0, 11.131, 0.0], [0.0, 0.0, 11.131]], "sites_fractional": [["O", 0.643, 0.0455, 0.4488], ["Be", 0.3332, 0.8109, 0.3527], ["O", 0.5925, 0.7108, 0.2406], ["O", 0.8074, 0.2504, 0.7578], ["Be", 0.8832, 0.4247, 0.0631], ["O", 0.6321, 0.9753, 0.939], ["Be", 0.8805, 0.1558, 0.8274], ["Y", 0.5672, 0.5704, 0.6909], ["O", 0.4638, 0.0931, 0.0918], ["Be", 0.3488, 0.9044, 0.5778], ["Y", 0.7637, 0.4722, 0.5046], ["O", 0.5662, 0.7097, 0.8293], ["O", 0.26, 0.8356, 0.2303], ["Y", 0.8251, 0.1112, 0.3418], ["O", 0.1138, 0.682, 0.5383], ["O", 0.7323, 0.8685, 0.6064], ["O", 0.7546, 0.7188, 0.043], ["O", 0.2536, 0.557, 0.9084], ["Y", 0.5242, 0.0812, 0.283], ["Be", 0.1443, 0.8184, 0.5382], ["O", 0.1144, 0.6459, 0.0634], ["O", 0.2177, 0.8204, 0.7654], ["O", 0.8891, 0.5769, 0.3984], ["O", 0.092, 0.3568, 0.4605], ["O", 0.3665, 0.5976, 0.6242], ["Be", 0.8981, 0.5669, 0.7008], ["Y", 0.2859, 0.1367, 0.0142], ["Y", 0.2387, 0.4608, 0.1243], ["Be", 0.2774, 0.8817, 0.8826], ["Be", 0.0033, 0.0042, 0.5138], ["O", 0.6027, 0.3913, 0.5666], ["Y", 0.5559, 0.6688, 0.0197], ["O", 0.8341, 0.0971, 0.9467], ["Be", 0.548, 0.8493, 0.2099], ["Y", 0.4903, 0.5593, 0.3167], ["O", 0.6471, 0.071, 0.6747], ["O", 0.8531, 0.4514, 0.9293], ["Be", 0.7513, 0.0068, 0.5898], ["O", 0.2152, 0.4237, 0.6803], ["Y", 0.2858, 0.3722, 0.8581], ["O", 0.3406, 0.0206, 0.6476], ["O", 0.1034, 0.1229, 0.5129], ["O", 0.3282, 0.4353, 0.2919], ["Y", 0.5735, 0.8888, 0.7525], ["O", 0.8711, 0.0639, 0.5377], ["Y", 0.9578, 0.3979, 0.3046], ["O", 0.9042, 0.4321, 0.6737], ["Be", 0.2479, 0.6587, 0.0033], ["O", 0.3678, 0.6302, 0.115], ["Be", 0.824, 0.3885, 0.785], ["Be", 0.3527, 0.4532, 0.6387], ["O", 0.6873, 0.447, 0.7922], ["O", 0.6744, 0.2137, 0.2375], ["O", 0.2756, 0.7944, 0.9939], ["O", 0.444, 0.4106, 0.7452], ["Y", 0.2054, 0.5261, 0.4419], ["Be", 0.1197, 0.232, 0.4025], ["O", 0.3552, 0.6769, 0.4021], ["O", 0.3646, 0.3825, 0.5099], ["O", 0.4626, 0.8231, 0.5868], ["O", 0.9989, 0.1255, 0.7661], ["O", 0.9596, 0.8517, 0.951], ["Be", 0.5785, 0.0997, 0.5578], ["Y", 0.1854, 0.0172, 0.3355], ["O", 0.9066, 0.9963, 0.1871], ["O", 0.1805, 0.9891, 0.9235], ["O", 0.3152, 0.1822, 0.8072], ["Y", 0.2808, 0.2055, 0.5941], ["Y", 0.0015, 0.166, 0.0947], ["O", 0.1649, 0.0541, 0.147], ["Be", 0.4999, 0.3224, 0.5026], ["Be", 0.9283, 0.873, 0.2878], ["Be", 0.6393, 0.3263, 0.314], ["O", 0.4833, 0.1959, 0.5688], ["O", 0.6538, 0.9473, 0.2137], ["O", 0.8378, 0.2965, 0.4384], ["Y", 0.9041, 0.7476, 0.5259], ["O", 0.6182, 0.2138, 0.9183], ["O", 0.9178, 0.539, 0.1367], ["Be", 0.3589, 0.3208, 0.3669], ["Y", 0.5613, 0.2948, 0.0751], ["Be", 0.7119, 0.4639, 0.9257], ["Y", 0.7869, 0.6509, 0.2416], ["O", 0.4079, 0.9635, 0.874], ["O", 0.0367, 0.8918, 0.5982], ["O", 0.1472, 0.2908, 0.0228], ["Y", 0.9546, 0.2466, 0.6037], ["O", 0.1092, 0.5317, 0.2684], ["O", 0.6753, 0.4617, 0.3091], ["O", 0.9872, 0.6423, 0.7736], ["O", 0.6255, 0.4796, 0.0294], ["O", 0.4778, 0.8486, 0.0858], ["O", 0.505, 0.2971, 0.3543], ["O", 0.5682, 0.6369, 0.4926], ["Be", 0.3484, 0.7854, 0.1204], ["Be", 0.0405, 0.6275, 0.1869], ["Be", 0.3522, 0.0527, 0.7797], ["Y", 0.6215, 0.8323, 0.4379], ["O", 0.9737, 0.7593, 0.2073], ["O", 0.256, 0.8786, 0.4736], ["O", 0.8103, 0.815, 0.3635], ["O", 0.3785, 0.3354, 0.0373], ["O", 0.7916, 0.6249, 0.6327], ["O", 0.4593, 0.893, 0.3304], ["O", 0.0107, 0.9404, 0.3822], ["Be", 0.4968, 0.9722, 0.0046], ["Be", 0.4261, 0.6876, 0.5284], ["O", 0.0303, 0.2003, 0.2951], ["Y", 0.9314, 0.6546, 0.9623], ["Be", 0.6935, 0.1017, 0.9271], ["Y", 0.0501, 0.9375, 0.7921], ["Y", 0.1856, 0.6326, 0.7314], ["Y", 0.5978, 0.2717, 0.7335], ["Y", 0.7867, 0.9165, 0.0553], ["Y", 0.1131, 0.8665, 0.0891], ["O", 0.8864, 0.3125, 0.1356], ["O", 0.275, 0.2007, 0.3783]]}, "structure_after_r2scan": {"lattice_angstrom": [[11.071, -0.178, 0.098], [-0.178, 10.982, -0.095], [0.098, -0.095, 11.274]], "sites_fractional": [["O", 0.6428, 0.0459, 0.449], ["Be", 0.3329, 0.8115, 0.3517], ["O", 0.5874, 0.7063, 0.2429], ["O", 0.8108, 0.246, 0.7574], ["Be", 0.885, 0.4203, 0.0591], ["O", 0.6367, 0.978, 0.9371], ["Be", 0.8906, 0.1605, 0.8267], ["Y", 0.5683, 0.5693, 0.6902], ["O", 0.4709, 0.0935, 0.0938], ["Be", 0.3433, 0.9074, 0.5795], ["Y", 0.7692, 0.468, 0.5069], ["O", 0.5657, 0.7081, 0.8308], ["O", 0.2604, 0.8341, 0.2305], ["Y", 0.8266, 0.106, 0.3442], ["O", 0.1088, 0.6824, 0.5389], ["O", 0.7286, 0.869, 0.6055], ["O", 0.7527, 0.7196, 0.0458], ["O", 0.2488, 0.558, 0.9001], ["Y", 0.5261, 0.0815, 0.2856], ["Be", 0.1409, 0.8207, 0.5381], ["O", 0.1111, 0.6467, 0.0582], ["O", 0.2136, 0.8161, 0.7716], ["O", 0.8882, 0.5797, 0.3966], ["O", 0.089, 0.3625, 0.4545], ["O", 0.3543, 0.5967, 0.6223], ["Be", 0.8925, 0.5728, 0.7013], ["Y", 0.2965, 0.1385, 0.0162], ["Y", 0.2439, 0.4608, 0.1248], ["Be", 0.2779, 0.8826, 0.8834], ["Be", 0.0018, 0.0068, 0.5161], ["O", 0.6043, 0.387, 0.5701], ["Y", 0.5536, 0.6645, 0.019], ["O", 0.8439, 0.0991, 0.9447], ["Be", 0.5486, 0.8474, 0.2109], ["Y", 0.4945, 0.5514, 0.3302], ["O", 0.64, 0.0728, 0.6732], ["O", 0.8539, 0.4457, 0.9273], ["Be", 0.7484, 0.0091, 0.5917], ["O", 0.2126, 0.398, 0.6811], ["Y", 0.2811, 0.3699, 0.8592], ["O", 0.3207, 0.0193, 0.656], ["O", 0.1, 0.1269, 0.5098], ["O", 0.3281, 0.4341, 0.2921], ["Y", 0.5733, 0.8877, 0.7543], ["O", 0.87, 0.0651, 0.54], ["Y", 0.9563, 0.3968, 0.3007], ["O", 0.9026, 0.4363, 0.6726], ["Be", 0.2459, 0.6591, 0.9983], ["O", 0.3607, 0.631, 0.1033], ["Be", 0.8226, 0.3862, 0.784], ["Be", 0.3464, 0.4506, 0.6369], ["O", 0.6859, 0.4454, 0.7939], ["O", 0.6801, 0.2129, 0.2413], ["O", 0.2762, 0.7989, 0.9946], ["O", 0.4402, 0.417, 0.7421], ["Y", 0.2013, 0.5332, 0.4348], ["Be", 0.1183, 0.2344, 0.4006], ["O", 0.3563, 0.6781, 0.403], ["O", 0.3679, 0.3838, 0.5081], ["O", 0.4567, 0.8281, 0.5891], ["O", 0.0097, 0.1322, 0.7631], ["O", 0.9607, 0.8549, 0.9538], ["Be", 0.5764, 0.0998, 0.5567], ["Y", 0.1832, 0.0163, 0.3345], ["O", 0.9119, 0.9917, 0.1878], ["O", 0.1845, 0.9951, 0.9213], ["O", 0.3467, 0.1876, 0.8119], ["Y", 0.2762, 0.2047, 0.595], ["Y", 0.0078, 0.1621, 0.0932], ["O", 0.1725, 0.0551, 0.1482], ["Be", 0.4996, 0.3192, 0.5036], ["Be", 0.9272, 0.8714, 0.2856], ["Be", 0.6424, 0.3246, 0.3163], ["O", 0.4775, 0.1904, 0.5642], ["O", 0.6565, 0.9482, 0.2151], ["O", 0.8389, 0.2939, 0.4381], ["Y", 0.8993, 0.7533, 0.5208], ["O", 0.6291, 0.2203, 0.9225], ["O", 0.9147, 0.5373, 0.135], ["Be", 0.3576, 0.321, 0.3692], ["Y", 0.5666, 0.2941, 0.0813], ["Be", 0.7124, 0.4576, 0.926], ["Y", 0.7839, 0.6474, 0.2407], ["O", 0.4115, 0.9625, 0.8726], ["O", 0.0362, 0.8956, 0.5995], ["O", 0.1542, 0.289, 0.0193], ["Y", 0.957, 0.2507, 0.6043], ["O", 0.1092, 0.5337, 0.2623], ["O", 0.68, 0.4615, 0.3112], ["O", 0.9812, 0.6474, 0.7766], ["O", 0.6303, 0.4798, 0.0322], ["O", 0.4821, 0.8477, 0.0865], ["O", 0.5055, 0.2975, 0.3544], ["O", 0.5633, 0.638, 0.498], ["Be", 0.3476, 0.7862, 0.1182], ["Be", 0.0385, 0.6255, 0.1811], ["Be", 0.3551, 0.0527, 0.7824], ["Y", 0.6175, 0.8333, 0.4372], ["O", 0.9741, 0.7575, 0.2068], ["O", 0.2546, 0.881, 0.4724], ["O", 0.805, 0.8153, 0.3607], ["O", 0.3859, 0.3379, 0.038], ["O", 0.7884, 0.6267, 0.632], ["O", 0.4594, 0.8934, 0.3298], ["O", 0.0064, 0.937, 0.3858], ["Be", 0.503, 0.9722, 0.006], ["Be", 0.4209, 0.6889, 0.5321], ["O", 0.0301, 0.199, 0.2936], ["Y", 0.9282, 0.6551, 0.9637], ["Be", 0.703, 0.1067, 0.9254], ["Y", 0.0523, 0.9389, 0.7931], ["Y", 0.1787, 0.6301, 0.73], ["Y", 0.5831, 0.2698, 0.7407], ["Y", 0.7864, 0.9185, 0.0554], ["Y", 0.1133, 0.8663, 0.0881], ["O", 0.8935, 0.3084, 0.1305], ["O", 0.2726, 0.2006, 0.3783]]}, "run_times": ["r²SCAN and HSE06 on the channel in our DFT code, 2 runs (3 to 12 atoms): 8 to 30 s each on 16 vCPUs (AMD EPYC, Intel Xeon).", "melt, quench and vibrations of the glass with PET-MAD, 6 runs (117 atoms): 1,626 to 2,444 s each on 4 vCPUs (AMD EPYC).", "r²SCAN relaxation of the glass in our DFT code, 6 runs (117 atoms): 111 to 686 s each on 16 vCPUs (AMD EPYC, Intel Xeon).", "levels of the glass in our DFT code, once with HSE06 and twice with dielectric-dependent PBE0, 6 runs (117 atoms): 167 to 436 s each on 16 vCPUs (AMD EPYC, Intel Xeon).", "melt and quench of the film with PET-MAD, 16 runs (138 atoms): 2,258 to 4,412 s each on 4 vCPUs (AMD EPYC).", "relaxation of the sheet on the film with PET-MAD and D3, 16 runs (174 atoms): 532 to 714 s each on 4 vCPUs (AMD EPYC).", "r²SCAN+rVV10 relaxation of the stack in our DFT code, 16 runs (174 atoms): 68 to 179 s each on 16 vCPUs (AMD EPYC, Intel Xeon)."]}